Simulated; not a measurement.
{"material": "amorphous Sb₄₈Ge₁₆Te₃₆", "nominal_atomic_percent": {"Ge": 16.0, "Sb": 48.0, "Te": 36.0}, "how_its_cells_were_made": "A learned potential (a NEP) cooled 6 melts of about 100 atoms (starting temperature 1200 K) at 0.7 to 6.3 K/ps, under 0.3 GPa, and another, PET-MAD, annealed them. VASP, in r²SCAN+rVV10 without spin, then relaxed each glass's atoms and volume at 0 K. The melts were cooled under a load, which was chosen to bring six trial glasses near their measured densities. So fast a quench leaves more disorder than a real glass has, and the composition may really crystallise or unmix.", "cell": "Number 1 of 6. One cell's values scatter about the glass's.", "atoms_in_the_cell": {"Ge": 16, "Sb": 48, "Te": 36}, "structure": {"method": "A learned potential's quench, last relaxed in r²SCAN+rVV10 by our DFT code.", "cubic_cell_side_angstrom": 14.863, "positions_angstrom": {"Ge": [[3.55, 14.0, 10.16], [6.19, 3.65, 12.27], [11.08, 5.39, 14.58], [13.66, 13.38, 0.17], [6.56, 1.55, 9.26], [0.44, 2.62, 11.14], [10.23, 11.08, 12.72], [9.39, 3.66, 9.1], [14.3, 5.76, 8.82], [13.88, 7.3, 1.48], [9.87, 4.32, 1.61], [13.42, 8.47, 13.07], [1.67, 8.97, 11.04], [10.44, 5.88, 9.1], [11.97, 7.66, 14.84], [1.0, 5.75, 6.06]], "Sb": [[2.64, 1.76, 14.68], [12.3, 13.39, 8.42], [9.73, 13.61, 9.73], [9.1, 5.28, 12.78], [12.1, 11.7, 4.17], [6.13, 2.4, 5.56], [10.31, 2.12, 7.1], [14.84, 10.54, 13.88], [0.64, 12.92, 6.94], [3.56, 4.94, 2.7], [5.0, 6.02, 12.51], [8.78, 2.11, 0.4], [12.52, 5.48, 10.8], [8.28, 10.86, 6.29], [6.05, 0.17, 12.91], [6.21, 10.71, 0.26], [5.94, 9.84, 10.59], [2.34, 2.62, 3.92], [6.17, 6.99, 10.05], [9.13, 10.79, 9.05], [14.49, 10.36, 9.83], [13.1, 1.33, 7.99], [0.72, 12.69, 3.18], [2.46, 12.71, 12.4], [14.7, 10.76, 5.17], [0.27, 7.95, 7.51], [3.55, 10.1, 4.66], [2.37, 3.58, 7.08], [10.59, 9.9, 0.34], [2.77, 7.68, 8.91], [11.6, 3.89, 3.6], [1.31, 8.42, 0.41], [3.7, 10.08, 12.44], [8.98, 7.31, 10.79], [4.73, 10.03, 7.89], [2.5, 14.07, 5.06], [8.76, 2.66, 11.56], [6.96, 6.48, 14.6], [8.32, 0.11, 7.58], [14.47, 4.65, 1.68], [5.89, 8.51, 3.75], [14.02, 13.2, 10.75], [9.71, 13.25, 1.93], [4.9, 12.6, 4.46], [10.4, 7.26, 6.74], [13.08, 11.02, 1.31], [6.04, 12.51, 7.09], [11.44, 1.01, 4.12]], "Te": [[4.2, 2.0, 11.56], [9.91, 13.15, 5.56], [7.53, 10.63, 2.82], [0.7, 6.97, 12.56], [10.8, 9.15, 3.84], [4.51, 1.05, 7.46], [0.87, 1.2, 1.99], [11.43, 9.85, 7.65], [13.04, 3.69, 14.25], [12.03, 13.25, 12.8], [0.42, 0.88, 13.21], [4.8, 8.16, 1.16], [6.99, 4.06, 8.23], [1.7, 6.81, 3.74], [2.02, 4.74, 0.17], [12.19, 9.03, 10.89], [13.05, 7.59, 3.97], [8.04, 0.58, 2.67], [4.61, 4.86, 5.71], [14.01, 0.64, 5.19], [8.48, 12.82, 14.23], [1.96, 4.91, 9.68], [4.02, 13.76, 14.49], [13.54, 4.51, 6.64], [11.74, 0.3, 1.23], [4.76, 1.43, 3.17], [8.3, 5.98, 2.85], [2.51, 11.66, 8.82], [6.19, 3.26, 0.06], [12.49, 2.57, 10.86], [7.75, 9.06, 13.42], [2.58, 10.8, 2.04], [6.15, 13.29, 10.77], [1.0, 0.96, 9.12], [9.28, 4.28, 5.22], [7.66, 7.78, 7.03]]}}, "density": {"method": "The volume that VASP's r²SCAN+rVV10 gave after the learned potential's quench.", "known_error": "It was about 4% under the measured density in 32 chalcogenide glasses and films.", "g_per_cm3": 5.87}, "thermal_conductivity": {"method": "Calculated by the harmonic theory of Allen and Feldman, in r²SCAN+rVV10 without spin, by our plane-wave PAW DFT code. That relaxed the cell's atoms again at its volume, to 0.003 eV/Å, and found its force constants by perturbation theory, at 300 eV and Γ. They were interpolated to 4×4×4 wavevectors. The long-ranged forces of the Born charges are left out in this cell, where the filled and empty levels at that k-point, which may be a defect's, lie within 0.5 eV, and the levels there are smeared by 0.05 eV. A mode's diffusivity sums its couplings to the others by the heat flux, and we gave that sum's delta function a Gaussian's standard deviation of 0.29 meV, which is four spacings of the lower half of the modes. The modes have Bose–Einstein statistics, and the structure is frozen at every temperature. Anharmonicity, the long free paths of sound waves, any electrons' heat and a film's interfaces are left out.", "known_error": "It usually reads low, and it failed its check on changes. For about 35 chalcogenide glasses and films at room temperature, it gave a median of about 0.75 of the measured value, and 0.6 to 1.15 for eight in ten. Most bulk selenides read about 0.7, as did Ge₂Sb₂Te₅, the best-measured film, while one laboratory's films and two Te-rich glasses mostly read high. It followed the changes among bulk Ge–Ga–Se glasses, but among like tellurides it did worse than assuming none. Other temperatures are unchecked, and many such glasses soften or crystallise below 600 K.", "at_300_k_w_per_m_k": 0.149, "along_x_y_and_z_at_300_k_w_per_m_k": [0.144, 0.151, 0.153], "by_temperature_w_per_m_k": {"100 K": 0.141, "150 K": 0.146, "200 K": 0.148, "250 K": 0.149, "300 K": 0.149, "400 K": 0.15, "500 K": 0.15, "600 K": 0.15}}, "notes_on_the_results": {"remarks": ["3 of the 6 melts showed Bragg peaks at first, and ended amorphous only when cooled again, faster."]}, "run_times": ["r²SCAN+rVV10 relaxation, perturbation theory and Allen–Feldman sums in our DFT code (100 atoms): 2,862 s on 16 vCPUs (AMD EPYC)."]}